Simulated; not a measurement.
{"formula": "RbMgScTe3", "space_group": "P2_1/m", "property": "relaxed structure and formation energy", "method": {"name": "r²SCAN+rVV10", "program": "dft"}, "notes": ["A learned potential took the relaxation's first steps, and DFT finished it. No distortion of lower symmetry was looked for, except any that an order of spins or orbitals brings, so the crystal may be unstable against one.", "The values with spin–orbit coupling rest on a further run, with no atom moved. All the others leave it out.", "The hull is built from a list of measured and predicted phases of these elements, in the same method. Most of those were relaxed by a learned potential and then loosely by DFT, which in a few left the potential's cell as it was.", "In our tests the cohesive energies of 22 transition metals missed by 0.4 eV per atom on average, and a compound carries its elements' errors in proportion.", "A label such as Te1 counts that element's sites, in the structure's order.", "The formation energy is relative to bcc Rb, hcp Mg, hcp Sc (ferromagnetic in r²SCAN+rVV10, unlike the real metal; the moments lower that metal by about 40 meV per Sc atom) and trigonal Te.", "Our list of phases has no other structure of this formula, so none was compared.", "The gap in r²SCAN+rVV10 is typically 20 to 30% too narrow, by our tests.", "With spin–orbit coupling a gap in r²SCAN+rVV10 is usually too narrow, so it needn't be nearer the real one than the gap without."], "structure": {"cell": {"a": 9.478, "b": 4.365, "c": 10.617, "beta": 109.75}, "sites": [["Rb", "2e", 0.2196, 0.25, 0.2481], ["Mg", "2e", 0.0849, 0.25, 0.6139], ["Sc", "2e", 0.6687, 0.25, 0.1291], ["Te", "2e", 0.119, 0.25, 0.8777], ["Te", "2e", 0.5281, 0.25, 0.845], ["Te", "2e", 0.7749, 0.25, 0.4528]], "relaxed_in": "r²SCAN+rVV10", "before_relaxation": {"source": "a calculated one from the Alexandria database", "space_group": "P2_1/m", "cell": {"a": 9.694, "b": 4.405, "c": 10.864, "beta": 111.02}, "sites": [["Rb", "2e", 0.2177, 0.25, 0.2434], ["Mg", "2e", 0.0867, 0.25, 0.6132], ["Sc", "2e", 0.6668, 0.25, 0.1298], ["Te", "2e", 0.1244, 0.25, 0.8748], ["Te", "2e", 0.5271, 0.25, 0.8475], ["Te", "2e", 0.7761, 0.25, 0.4515]]}}, "values": {"formation_energy_eV_per_atom": -1.306, "energy_above_hull_meV_per_atom": 20, "cohesive_energy_eV_per_atom": 3.7, "band_gap_eV": 1.47, "gap_is_direct": true, "least_direct_gap_eV": 1.47, "density_g_per_cm3": 4.32, "volume_Å3_per_atom": 34.46, "magnetic_order": "none", "formation_energy_with_spin_orbit_eV_per_atom": -1.298, "band_gap_with_spin_orbit_eV": 1.27, "least_direct_gap_with_spin_orbit_eV": 1.27, "dimensions_of_bonding": 3, "is_polar": false, "nearest_neighbours_Å": {"Mg–Te": 2.71, "Sc–Te": 2.86, "Rb–Te": 3.61}, "neighbours": {"Rb": "7 Te at 3.61 to 3.84 Å", "Mg": "4 Te (1 at 2.71, 2 at 2.77 and 1 at 2.86 Å) [MgTe₄ tetrahedron, angles 104 to 111°]", "Sc": "6 Te at 2.86 to 3.24 Å [ScTe₆ octahedron, uneven bonds, angles 83 to 96°]", "Te1": "1 Mg at 2.71 Å, 2 Sc at 2.99 Å and 3 Rb (1 at 3.72 and 2 at 3.74 Å)", "Te2": "3 Sc (1 at 2.86 and 2 at 2.94 Å) and 2 Rb at 3.61 Å", "Te3": "3 Mg (2 at 2.77 and 1 at 2.86 Å), 1 Sc at 3.24 Å and 2 Rb at 3.84 Å"}, "shortest_distances_of_other_pairs_Å": {"Mg–Mg": 3.25, "Mg–Sc": 3.65}, "lowest_mixture_of_other_formulas": [{"formula": "Rb2Mg3Te4", "space_group": "Ibam", "share_of_atoms": 0.5, "formation_energy_eV_per_atom": -1.181, "structure_is_by_analogy": true}, {"formula": "RbSc3Te5", "space_group": "C2/m", "share_of_atoms": 0.5, "formation_energy_eV_per_atom": -1.473, "structure_is_by_analogy": true}], "energy_above_that_mixture_meV_per_atom": 20}, "notes_on_the_results": {"notes": ["Through its 4 Te, Mg shares edges with 2 Mg and 2 Sc, and corners with 2 Mg (Mg–Te–Mg 104°) and 1 Sc. Through its 6 Te, Sc shares edges with 2 Mg and 4 Sc, and a corner with 1 Mg. That count leaves out Rb.", "No moments survive from a start with parallel spins.", "The band gap is direct, at Γ."], "on_the_method": {"known_error": "On compounds with a large volume per atom in our tests, it missed measured formation enthalpies by 0.06 eV per atom and volumes by 1.7% on average. Its competing phases and elements may have used any of our builds. Put on one zero, their energies agreed within 0.13 meV per atom in nine of ten, but about one magnetic run in fifty ended in another state."}}, "run_times": {"relaxation_and_ground_state": ["The learned potential PET-MAD, first guess at the structure, which DFT may not use (12 atoms): 15 s on 4 vCPUs (AMD EPYC).", "r²SCAN+rVV10 single point, 2 runs (12 atoms): 13 s (18 k-points) and 25 s (24 k-points, spin-polarised) on 4 vCPUs (Intel Xeon).", "r²SCAN+rVV10 single point (12 atoms, 100 k-points): 8 s on 16 vCPUs (Intel Xeon).", "r²SCAN+rVV10 relaxation (12 atoms, 24 k-points, 7 steps): 13 s on 16 vCPUs (Intel Xeon).", "r²SCAN+rVV10 single point with band energies (12 atoms, 24 k-points, bands at 64 k-points): 15 s on 16 vCPUs (Intel Xeon).", "r²SCAN+rVV10 single point with band energies (12 atoms, 24 k-points, bands at 5 k-points): 16 s on 4 vCPUs (Intel Xeon).", "r²SCAN+rVV10+SOC single point with band energies, 2 runs (12 atoms, 18 k-points): 19 s (bands at 11 k-points) and 23 s (with a search for the band edges over many further k-points) on 16 vCPUs (Intel Xeon).", "Together these used 25 vCPU-minutes."]}}